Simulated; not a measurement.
{"what": "The passage of one Ga atom through monolayer 1H-MoS₂ with O in place of both S atoms of one column.", "series": ["Metals through monolayer 1H-MoS₂ with O in place of both S atoms of one column (the metal changes)", "Ga through openings in monolayer 1H-MoS₂ (the opening changes)"], "method": "Plane-wave PAW DFT in our DFT code, with a smooth cutoff about 540 eV, Gaussian smearing of 0.01 eV, a dipole correction and a search for lower electronic states at each minimum and top. Structures, and every value that names no other method, are from r²SCAN+rVV10 on Γ alone, at its own lattice constant. The values of HSE06+rVV10, rev-vdW-DF2, RPBE are single points at those structures, and not their own minima or saddles. HSE06's rVV10 has our DFT code's own fitted damping. RPBE has no dispersion. Each value under energies includes the change that r²SCAN+rVV10 gave on a Γ-centred 3×3 k-mesh. The periodic cell is neutral, with one guest, and the sheet free-standing, with no substrate, metal film or field. Energies are static, with no zero-point or thermal terms, and with collinear spin and no spin–orbit coupling.", "search": "The learned potential PET-MAD-S 1.6 proposed the structures: it dropped the atom on up to ten spots of each face (or of one, where they're alike) and put it at 16 random places in the sheet, all within 2.4 Å of the defect's middle, and relaxed 14 ways through, of which 2 had their minima relaxed in DFT. The minima and tops given here were then relaxed in r²SCAN+rVV10, with every atom free and the cell fixed, the tops by a climbing elastic band. The atom was also dropped into the widest channel in r²SCAN+rVV10 itself. The path is the lowest over all those hops, which may be joined through copies by symmetry. Hops that looked far lower than the highest weren't climbed. No path was tried on which the atom stays behind in place of one of the sheet's, so a lower route may exist.", "lab_check": "The barriers are unchecked, as we found no measured one for a metal's passage through a known opening. Against related measurements, mostly on supported sheets or bulk crystals, r²SCAN+rVV10 missed two of our marks. Taking a top under the free atom's energy plus 0.3 eV as passable, it gave 4 of 5 reported outcomes (3 of them inferred with DFT's help), but not the only one that was blocked, Au at bilayer silica. For K on graphene it gave a binding 46% (0.46 eV) stronger, and a height just over 7% lower, than those on graphite, against marks of 25% and 7%. It met our marks on 6 bond lengths in graphene's holes (1.2% off on average; 4 are EXAFS fits of N-doped carbon powders) and on adatoms' sites and magnetism (5 of 6 right, but not Co's site).", "known_errors": "The search can miss a lower path or minimum. A second one, with other random starts and twice the effort, moved 5 of 58 random cases' barriers by over 0.1 eV: one down by 0.4 eV (53%), and four up by 8 to 14%. Another learned potential led DFT to a barrier over 0.1 eV lower in 2 of 27 (by 4 to 5%), and to such a deeper minimum in 1 of 28 (by 7% of its binding). Cells about twice as large moved 10 barriers by 0.05 eV on average (1.5% of their mean, but 45% of the smallest), and their binding energies by up to 7%, though the cases that depend most on the k-mesh weren't among them. In 4 cases VASP, on the same structures, differed by up to 0.02 eV in the barrier (at most 8%) and up to 0.13 eV in the binding energy (29% of that one).", "definitions": "A minimum counts if the guest has pulled none of the sheet's atoms from its place and lies within 3.2 Å of the defect's axis, or else only where no other was found. A landing is the lowest such one that an atom dropped from that side relaxed into, which can lie within the sheet, or at which the proposed paths stopped at over 2.1 Å from the middle on that side, if the way from there has the same top. A barrier is the path's top over that landing, so it leaves out the energy to get away again afterwards. The binding energy is the free atom's and the empty sheet's, less that of the deepest minimum that counts, which needn't lie on the path. A height is over the sheet's middle plane, as that lies about the atom. The solid metal is α-Ga.", "empty_sheet": {"cell": "Mo27S52O2", "unstrained_lattice_constant_A": 3.172, "faces_are_alike": true, "widest_straight_channel_radius_to_the_nuclei_A": 1.77, "cell_moment_muB": {"r²SCAN+rVV10": 0.0, "HSE06+rVV10": 0.0, "rev-vdW-DF2": 0.0, "RPBE": 0.0}, "highest_filled_and_lowest_empty_level_from_the_upper_vacuum_eV": {"r²SCAN+rVV10": [-6.11, -4.48], "HSE06+rVV10": [-6.43, -4.36]}, "about": "This is the lowest form that was found from starts near the plain cut. One whose atoms have hopped to other sites could be lower.", "largest_move_as_the_opening_relaxed_A": 0.16}, "free_atom_moment_muB": {"r²SCAN+rVV10": 1.0, "HSE06+rVV10": 1.0, "rev-vdW-DF2": 1.0, "RPBE": 1.0}, "energies": {"barrier_from_above_eV": {"r²SCAN+rVV10": 4.95, "HSE06+rVV10": 4.58, "rev-vdW-DF2": 5.03, "RPBE": 5.06}, "binding_energy_eV": {"r²SCAN+rVV10": 1.88, "HSE06+rVV10": 1.98, "rev-vdW-DF2": 1.72, "RPBE": 1.06}, "top_over_the_free_atom_eV": {"r²SCAN+rVV10": 3.08, "HSE06+rVV10": 2.6, "rev-vdW-DF2": 3.31, "RPBE": 4.0}, "deepest_minimum_over_the_solid_metal_eV": {"r²SCAN+rVV10": 1.15}, "top_over_the_solid_metal_eV": {"r²SCAN+rVV10": 6.11}, "deepest_minimum_over_an_adatom_on_the_perfect_sheet_eV": {"r²SCAN+rVV10": -0.46, "HSE06+rVV10": -0.47, "rev-vdW-DF2": -0.41, "RPBE": -0.3}, "top_over_an_adatom_on_the_perfect_sheet_eV": {"r²SCAN+rVV10": 4.49, "HSE06+rVV10": 4.11, "rev-vdW-DF2": 4.62, "RPBE": 4.75}}, "agreement": {"barrier_from_above": "The 4 functionals span 0.48 eV (10% of r²SCAN+rVV10's value), and agree on the sign.", "binding_energy": "The 4 functionals span 0.92 eV (49% of r²SCAN+rVV10's value), and agree on the sign.", "top_over_the_free_atom": "The 4 functionals span 1.40 eV (45% of r²SCAN+rVV10's value), and agree on the sign."}, "rates": {"about": "log₁₀ of the passages a second of an atom at the upper landing, by Arrhenius's law with an assumed, and not calculated, attempt frequency of 10¹³ per second. It leaves out getting away on the far side, and the atom's leaving by easier ways.", "at_100_C": {"r²SCAN+rVV10": -53.9, "HSE06+rVV10": -48.9, "rev-vdW-DF2": -54.9, "RPBE": -55.3, "spread_in_decades": 6.5}, "at_400_C": {"r²SCAN+rVV10": -24.1, "HSE06+rVV10": -21.3, "rev-vdW-DF2": -24.7, "RPBE": -24.9, "spread_in_decades": 3.6}}, "landing_from_above": {"height_A": 3.08, "nearest_neighbours_A": {"O": [2.03]}, "guest_hirshfeld_moment_muB": 0.0, "guest_bader_charge_e": 0.77, "largest_move_of_a_sheet_atom_A": 0.05, "cell_moment_muB": {"r²SCAN+rVV10": 1.0, "HSE06+rVV10": 1.0, "rev-vdW-DF2": 1.0, "RPBE": 1.0}, "about_the_moments": "On the finer k-mesh r²SCAN+rVV10 gives the cell 0.56 μB, so these moments, and the splitting of any levels, come partly from the coarser one.", "highest_filled_and_lowest_empty_level_from_the_upper_vacuum_eV": {"r²SCAN+rVV10": [-4.34, -4.25], "HSE06+rVV10": [-4.46, -4.12]}}, "top_of_the_path": {"height_A": 1.36, "nearest_neighbours_A": {"O": [1.75], "Mo": [2.37, 2.85]}, "guest_hirshfeld_moment_muB": 0.01, "guest_bader_charge_e": 0.91, "sheet_bonds_opened": ["Mo–O from 2.06 to 3.98 Å", "Mo–O from 2.06 to 3.44 Å"], "sheet_bonds_made": ["Mo–S from 4.10 to 2.57 Å"], "largest_move_of_a_sheet_atom_A": 1.38, "cell_moment_muB": {"r²SCAN+rVV10": 1.0, "HSE06+rVV10": 1.0, "rev-vdW-DF2": 1.0, "RPBE": 1.0}, "highest_filled_and_lowest_empty_level_from_the_upper_vacuum_eV": {"r²SCAN+rVV10": [-5.53, -5.08], "HSE06+rVV10": [-5.8, -4.91]}, "energy_of_bending_the_sheet_alone_eV": 6.97}, "path": {"about": "From above to below, in r²SCAN+rVV10, without the finer mesh. Energies count from the landing from above, and the images' include the smearing's entropy.", "steps": [{"minimum_eV": 0.0, "height_A": 3.08, "nearest_neighbours_A": {"O": [2.03]}}, {"hop": "climbed", "top_eV": 5.03, "images_height_A": [3.08, 2.96, 2.66, 2.38, 1.84, 1.36, 0.83, 0.32, 0.0], "images_eV": [0.0, 0.31, 1.75, 3.92, 4.96, 5.03, 4.86, 4.62, 4.56], "images_cell_moment_muB": [1.0, 1.0, 1.0, 1.0, 1.0, 1.0, 1.0, 1.0, 1.0]}, {"minimum_eV": 4.56, "height_A": 0.0, "nearest_neighbours_A": {"O": [1.9, 1.9], "Mo": [2.34, 2.51, 2.73]}}, {"hop": "a copy of another by symmetry", "top_eV": 5.03, "images_height_A": [-0.0, -0.32, -0.83, -1.36, -1.84, -2.38, -2.66, -2.96, -3.08], "images_eV": [4.56, 4.62, 4.86, 5.03, 4.96, 3.92, 1.75, 0.31, 0.0], "images_cell_moment_muB": [1.0, 1.0, 1.0, 1.0, 1.0, 1.0, 1.0, 1.0, 1.0]}, {"minimum_eV": 0.0, "height_A": -3.08, "nearest_neighbours_A": {"O": [2.03]}}], "crosses_this_far_from_the_axis_A": 1.0, "higher_paths_tops_eV": [5.25]}, "structures": {"about": "Cartesian positions in Å, from r²SCAN+rVV10, of the guest and of 24 of the sheet's atoms about its way.", "cell": [[14.276, 8.242, 0.0], [-14.276, 8.242, 0.0], [0.0, 0.0, 17.0]], "empty": ["Mo 3.14 -1.81 0.00", "Mo 1.46 0.84 0.00", "S 3.10 0.01 1.55", "S 3.10 0.01 -1.55", "S -4.75 2.74 1.56", "Mo -1.46 0.84 0.00", "O 0.00 0.00 1.17", "O 0.00 0.00 -1.17", "Mo -3.16 3.63 0.00", "S -1.56 2.68 1.55", "S -1.56 2.68 -1.55", "Mo 0.00 3.63 0.00", "S 1.56 2.68 1.55", "S 1.56 2.68 -1.55", "Mo 3.16 3.63 0.00", "Mo -3.14 -1.81 0.00", "S -1.54 -2.69 1.55", "S -1.54 -2.69 -1.55", "Mo 0.00 -1.69 0.00", "S 1.54 -2.69 1.55", "S 1.54 -2.69 -1.55", "Mo -4.72 0.92 0.00", "S -3.10 0.01 1.55", "S -3.10 0.01 -1.55"], "landing_from_above": ["Ga -0.68 0.40 3.10", "Mo 3.14 -1.81 0.00", "Mo 1.49 0.86 0.01", "S 3.12 0.01 1.55", "S 3.11 0.02 -1.55", "S -4.77 2.75 1.56", "Mo -1.48 0.86 -0.01", "O -0.01 0.00 1.23", "O 0.01 0.00 -1.12", "Mo -3.18 3.64 0.00", "S -1.56 2.70 1.55", "S -1.57 2.69 -1.55", "Mo 0.01 3.63 0.00", "S 1.57 2.69 1.56", "S 1.57 2.68 -1.55", "Mo 3.16 3.64 0.00", "Mo -3.14 -1.83 0.00", "S -1.54 -2.71 1.56", "S -1.54 -2.70 -1.55", "Mo 0.00 -1.72 0.01", "S 1.55 -2.71 1.55", "S 1.54 -2.70 -1.55", "Mo -4.74 0.93 0.00", "S -3.12 0.00 1.55", "S -3.12 0.01 -1.55"], "top_of_the_path": ["Ga -0.78 0.66 1.59", "Mo 3.26 -1.88 0.01", "Mo 1.67 0.77 0.14", "S 3.34 -0.06 1.60", "S 3.16 -0.03 -1.53", "S -4.60 2.65 1.52", "Mo -2.61 1.52 0.36", "O 0.64 -0.37 1.65", "O 0.18 -0.14 -0.79", "Mo -3.13 4.01 0.02", "S -1.63 3.23 1.79", "S -1.62 2.80 -1.42", "Mo 0.02 3.69 0.10", "S 1.61 2.67 1.64", "S 1.50 2.59 -1.45", "Mo 3.14 3.60 0.01", "Mo -3.24 -1.89 0.05", "S -1.52 -2.67 1.59", "S -1.48 -2.60 -1.46", "Mo 0.22 -1.81 0.12", "S 1.73 -2.86 1.60", "S 1.63 -2.74 -1.54", "Mo -5.02 0.71 -0.01", "S -3.58 -0.22 1.72", "S -3.19 -0.02 -1.42"]}, "run_times": ["relaxation with r²SCAN+rVV10 in our DFT code (3 atoms): 6 s on 8 vCPUs (AMD EPYC).", "starting structures, relaxed by the learned potential PET-MAD-S 1.6 (81 atoms): 46 s on 4 vCPUs (AMD EPYC).", "r²SCAN+rVV10 relaxations in our DFT code, with searches for lower electronic states, 9 runs (81 to 82 atoms): 117 to 481 s each on 16 vCPUs (AMD EPYC, Intel Xeon).", "a search for resting places and paths, by the learned potential PET-MAD-S 1.6 (82 atoms): 1,349 s on 8 vCPUs (Intel Xeon).", "r²SCAN+rVV10 climbing elastic band in our DFT code, with a search for lower electronic states at its top, 2 runs (82 atoms): 3,188 to 3,393 s each on 16 vCPUs (Intel Xeon).", "single points in our DFT code, with searches for lower electronic states, by r²SCAN+rVV10, rev-vdW-DF2, RPBE, 4 runs (1 to 82 atoms): 339 to 1,026 s each on 16 vCPUs (AMD EPYC).", "HSE06+rVV10 single point in our DFT code, started from r²SCAN+rVV10's, with searches for lower electronic states, 2 runs (82 atoms): 49 to 81 s each on one H100.", "single points in our DFT code, with searches for lower electronic states, by r²SCAN+rVV10 (81 atoms): 302 s on 16 vCPUs (AMD EPYC).", "HSE06+rVV10 single point in our DFT code, started from r²SCAN+rVV10's, with searches for lower electronic states, 2 runs (1 to 81 atoms): 23 to 44 s each on one H200.", "r²SCAN+rVV10 relaxation of the solid metal in our DFT code (4 atoms): 34 s on 8 vCPUs (AMD EPYC)."]}